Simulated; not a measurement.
{"material": "amorphous HfSiO₄", "defect": "V in place of Hf", "method": "These results are calculated by density functional theory, in the hybrid HSE06 unless a key names another functional. The film is modelled by 6 periodic cells, with no surface, which were chosen from 8 for a low energy, a wide gap and few dangling bonds. First the learned potential PET-MAD-S 1.6 quenched them from the melt at about 70 K/ps, with springs to keep hot anions from pairing. r²SCAN then aged each by keeping whichever of over 100 local disturbances lowered it, and r²SCAN+rVV10 relaxed it to zero stress. Plain r²SCAN then relaxed its atoms once more. Each site is a random Hf atom of a cell. The film only relaxes about the defect, and isn't melted or annealed with it, so an impurity that was there during growth may be bonded otherwise. Our plane-wave PAW DFT code relaxed each charge at fixed volume and spin, first in r²SCAN (500 eV) from distorted starts and from the neighbouring charges' structures, and then in HSE06 (450 eV) from the best of those, at Γ. Spin–orbit coupling and zero-point motion are left out. Charged cells have Kumagai and Oba's correction, and vertical levels that of Gake et al., both in our own code, with the film's dielectric constants from perturbation theory in r²SCAN, at Γ in one to three of its cells.", "known_error": "In our tests, mostly on vacancies, H and main-group guests in oxides and nitrides, a site's thermodynamic level in HSE06 moved by 0.05 eV in VASP at the same structures (root mean square), by 0.2 in a cell four times as large, and by 0.2 with 60% more starts, which moved a mean of six sites by 0.1. Most hardly moved, and a few by 1 eV or more. Those starts moved HSE06's vertical levels by 0.4 eV, and formation energies in both HSE06 and r²SCAN by 0.2, apart from two sites in Si₃N₄. Where we compared them, HSE06's gaps of such cells lay from about 1.5 eV under measured ones (SiO₂ and AlN) to about 1 over (Nb₂O₅), so whether a level near an edge is in a real film's gap isn't settled.", "check_against_measurements": "In HSE06, eleven vertical levels in amorphous oxides were 0.9 eV from measured absorption, photoemission and detrapping energies (root mean square), which misses our bar of 0.6, though an absorption also has the attraction that these leave out. The error in a change was 1.2 eV, against 2.1 for predicting none. HSE06's thermodynamic levels in two silicate glasses failed against redox potentials in melts: under 80% of pairs were in order, and changes were worse than predicting none. A melt compensates each charge and these cells don't, and the errors follow the defect's charge, by about 1 eV for each unit.", "definitions": "A level is the Fermi level at which two relaxed charges are equal in energy, whatever barrier lies between them. A vertical level keeps the atoms of its first charge, and has no attraction between electron and hole. Each method's edges are its own highest filled and lowest empty levels of the same cell with nothing added. They can be tail states, and they and the film's own traps can lie on the miscoordinated atoms that a fast quench leaves. U is the level at which a charge gains an electron less that at which it loses one. It is given only at sites where every carrier is on or beside the defect, and the spin on the V changes in both steps with no bond between anions made or broken, so its mean needn't be the difference of the mean levels. A carrier counts as spread if under about half of it lies in a sphere of 15 atoms' volume. So small a cell can't hold a shallow, hydrogen-like state. A state with no unpaired electron is spin-restricted. Each method has its own state of each charge, which is the lowest that it found, except that one with a spread carrier has to be 0.7 eV lower to count, and one with a carrier trapped elsewhere 0.5 eV. Charges that weren't tried can be lower, as the film itself can trap further carriers. A bond is any contact within 0.45 Å of the covalent radii's sum that no third atom bridges at over 80°. Formation energies have the Fermi level at the method's own valence edge, and exchange atoms with bcc V and hcp Hf. They leave out what the glass itself gained, where undoing the defect shows a gain. If the V held all the change, its formal valence would be the charge plus 4. An atom's spin or share is that in its Voronoi cell.", "charges_tried": ["+1", "0", "−1", "−2"], "site": "1 of 6", "place_angstrom": [8.77, 5.44, 6.01], "bonds_of_the_Hf_that_was_there_in_r2scan": "O at 1.92, O at 2.02, O at 2.03, O at 2.11, O at 2.16 Å", "the_host_cells_atoms_by_number_of_bonds_in_r2scan": {"Hf": {"5": 2, "6": 12, "7": 2, "8": 2}, "O": {"2": 36, "3": 31, "4": 5}, "Si": {"4": 17, "5": 1}}, "structure_before_relaxing_made_from_the_r2scan_host": {"lattice_angstrom": [[11.572, 0.355, 0.356], [0.357, 11.033, -0.283], [0.352, -0.285, 11.253]], "positions_angstrom": {"Hf1": [3.25, 3.2, 6.67], "Hf2": [0.59, 6.2, 6.61], "Hf3": [2.67, 8.62, 6.15], "Hf4": [2.84, 6.57, 9.41], "Hf5": [0.67, 9.71, -0.12], "Hf6": [3.5, 2.41, 3.36], "Hf7": [0.32, 1.63, 1.77], "Hf8": [6.57, 3.13, 6.55], "Hf9": [3.47, 0.75, 0.31], "Hf10": [0.49, 3.52, 4.79], "Hf11": [5.27, 6.72, 6.67], "Hf12": [10.59, 7.65, 10.1], "Hf13": [1.68, 0.74, 9.2], "Hf14": [11.48, 4.37, 10.07], "Hf15": [1.31, 0.48, 5.88], "Hf16": [6.05, 4.79, 9.26], "Hf17": [9.54, 1.51, 6.75], "O18": [0.95, 11.45, 3.17], "O19": [2.25, 2.2, 5.0], "O20": [1.36, 9.3, 1.7], "O21": [9.23, 7.22, 6.86], "O22": [10.44, 0.63, 1.52], "O23": [2.72, 4.37, 1.02], "O24": [3.57, 7.61, -0.39], "O25": [12.03, 2.6, 9.55], "O26": [6.79, 7.86, 6.3], "O27": [2.51, 6.87, 7.48], "O28": [1.27, 7.74, 10.05], "O29": [8.77, 8.81, 4.76], "O30": [7.35, 1.3, 6.93], "O31": [4.82, 6.25, 8.56], "O32": [0.79, 5.78, 1.98], "O33": [4.19, 7.6, 5.08], "O34": [7.98, 6.93, 1.69], "O35": [8.7, 7.55, 10.51], "O36": [-0.24, 2.93, 3.08], "O37": [8.14, 6.01, 4.29], "O38": [10.87, 5.4, 5.78], "O39": [4.35, 8.7, 7.47], "O40": [11.38, 2.32, 6.17], "O41": [5.96, 10.83, 7.88], "O42": [2.33, 1.64, 7.45], "O43": [4.88, 3.63, 7.69], "O44": [1.59, -0.82, 7.57], "O45": [10.54, 9.04, 8.75], "O46": [7.94, 2.31, 10.97], "O47": [0.63, 8.27, 6.69], "O48": [7.37, 4.51, 2.29], "O49": [1.61, 0.21, 11.35], "O50": [9.88, 5.38, 2.55], "O51": [4.13, 5.16, 5.46], "O52": [1.75, 9.58, 4.54], "O53": [8.53, -0.8, 2.84], "O54": [9.13, 0.39, 5.13], "O55": [3.86, 10.68, 9.33], "O56": [8.26, 9.83, 7.06], "O57": [7.31, 3.33, 8.68], "O58": [2.26, 4.65, 9.83], "O59": [8.8, 3.46, 6.42], "O60": [4.78, 4.02, 10.45], "O61": [3.35, 6.24, 2.9], "O62": [3.01, 2.12, 10.37], "O63": [1.59, 4.37, 6.51], "O64": [11.44, 6.11, 8.83], "O65": [4.05, 9.95, 0.64], "O66": [9.31, 1.62, 8.73], "O67": [11.15, 5.99, 11.46], "O68": [11.04, 9.53, 3.81], "O69": [12.18, 10.65, 9.55], "O70": [4.76, 1.98, 5.74], "O71": [7.08, 1.96, 2.25], "O72": [11.33, 11.1, 6.94], "O73": [7.05, 5.64, 10.69], "O74": [2.15, 4.15, 3.54], "O75": [9.59, 4.01, 9.84], "O76": [5.38, 1.24, 0.36], "O77": [3.33, -0.32, 5.83], "O78": [6.33, 10.63, 5.29], "O79": [10.3, 9.41, 0.4], "O80": [6.86, 3.3, 4.59], "O81": [6.02, 8.14, 0.68], "O82": [4.99, 3.48, 2.77], "O83": [5.7, 8.91, 9.7], "O84": [4.37, 0.65, 3.6], "O85": [2.46, 1.77, 1.84], "O86": [7.9, 0.17, 0.53], "O87": [1.85, 6.72, 5.0], "O88": [11.48, 3.96, 0.87], "O89": [6.81, 5.27, 6.91], "Si90": [6.59, 3.31, 3.01], "Si91": [7.07, 10.86, 6.71], "Si92": [3.26, 3.67, 10.72], "Si93": [2.26, 5.2, 2.3], "Si94": [9.12, -0.37, 1.41], "Si95": [0.91, 9.81, 3.16], "Si96": [11.12, 5.43, 1.56], "Si97": [4.96, 9.76, 8.54], "Si98": [8.31, 8.41, 6.26], "Si99": [9.52, 10.05, 4.04], "Si100": [4.74, 8.7, -0.11], "Si101": [7.26, 7.19, 0.26], "Si102": [11.75, 9.94, 8.05], "Si103": [6.94, 1.49, 0.7], "Si104": [8.58, 2.77, 9.56], "Si105": [3.35, 6.29, 4.53], "Si106": [4.61, 0.39, 5.17], "Si107": [8.31, 5.74, 2.7], "V108": [8.77, 5.44, 6.01]}}, "gap_in_hse06_ev": 5.88, "gap_in_r2scan_ev": 4.72, "levels": [{"charges": "+1/0", "above_valence_edge_in_hse06_ev": 1.66, "below_conduction_edge_in_hse06_ev": 4.22, "above_valence_edge_in_r2scan_ev": 1.35}, {"charges": "0/−1", "above_valence_edge_in_hse06_ev": 3.04, "below_conduction_edge_in_hse06_ev": 2.84, "above_valence_edge_in_r2scan_ev": 2.52}, {"charges": "−1/−2", "above_valence_edge_in_hse06_ev": 4.9, "below_conduction_edge_in_hse06_ev": 0.98, "above_valence_edge_in_r2scan_ev": 4.14}], "vertical_levels": [{"from_charge": "+1", "to_charge": "0", "above_valence_edge_in_hse06_ev": 2.99, "below_conduction_edge_in_hse06_ev": 2.89}, {"from_charge": "0", "to_charge": "+1", "above_valence_edge_in_hse06_ev": 0.39, "below_conduction_edge_in_hse06_ev": 5.49}, {"from_charge": "0", "to_charge": "−1", "above_valence_edge_in_hse06_ev": 4.56, "below_conduction_edge_in_hse06_ev": 1.32}, {"from_charge": "−1", "to_charge": "0", "above_valence_edge_in_hse06_ev": 1.64, "below_conduction_edge_in_hse06_ev": 4.24}, {"from_charge": "−1", "to_charge": "−2", "above_valence_edge_in_hse06_ev": 6.39, "below_conduction_edge_in_hse06_ev": -0.51, "notes_on_hse06": ["Here it lies within the conduction band."]}, {"from_charge": "−2", "to_charge": "−1", "above_valence_edge_in_hse06_ev": 3.46, "below_conduction_edge_in_hse06_ev": 2.42}], "u_by_charge_in_hse06_ev": {"0": 1.38, "−1": 1.86}, "states_in_hse06": [{"charge": "+1", "unpaired_electrons": 0, "lowest_of_the_charges_tried_at_fermi_levels": "below 1.66 eV", "formation_energy_in_r2scan_ev": 2.12, "correction_included_in_hse06_ev": 0.05, "bonds_of_the_added_V": "O at 1.68, O at 1.69, O at 1.86, O at 1.91, O at 1.98 Å", "unpaired_electrons_tried_in_either_method": [0], "starts": {"HSE06": 1, "r²SCAN": 9}, "largest_force_ev_per_angstrom": 0.015, "relaxed_positions_of_atoms_that_moved_over_0.15_angstrom": {"Hf2": [0.45, 6.06, 6.77], "Hf3": [2.58, 8.49, 6.29], "Hf4": [2.93, 6.46, 9.52], "Hf5": [1.12, 9.42, -0.17], "Hf6": [3.48, 2.97, 3.24], "Hf8": [6.55, 3.28, 6.52], "Hf9": [3.49, 0.92, 0.35], "Hf10": [0.31, 3.44, 4.85], "Hf11": [5.43, 6.95, 6.86], "Hf12": [10.52, 7.57, 10.33], "Hf13": [1.69, 0.63, 9.08], "Hf14": [11.37, 4.25, 10.11], "Hf15": [1.6, 0.48, 5.7], "Hf17": [9.64, 1.22, 6.77], "O18": [1.16, 11.34, 3.24], "O19": [2.25, 2.37, 4.93], "O20": [1.52, 9.19, 1.74], "O22": [10.44, 0.78, 1.62], "O24": [3.19, 8.31, -0.58], "O25": [12.01, 2.46, 9.71], "O26": [6.79, 8.12, 6.23], "O27": [2.61, 6.71, 7.64], "O28": [1.17, 7.38, 10.09], "O29": [8.87, 8.73, 4.65], "O30": [7.45, 1.45, 6.78], "O31": [5.13, 6.6, 8.79], "O32": [0.69, 6.04, 1.64], "O33": [4.15, 7.19, 5.3], "O34": [7.62, 6.84, 1.98], "O35": [8.64, 7.55, 10.9], "O36": [-0.48, 2.68, 3.25], "O37": [8.19, 5.88, 4.5], "O38": [10.7, 5.39, 5.89], "O40": [11.39, 2.15, 6.25], "O41": [6.06, 10.87, 7.72], "O43": [4.85, 4.18, 7.5], "O44": [1.79, -0.72, 7.36], "O45": [10.28, 8.88, 8.88], "O47": [0.66, 8.14, 6.99], "O48": [7.71, 4.31, 2.42], "O49": [1.73, 0.09, 11.29], "O50": [9.93, 5.63, 2.75], "O51": [3.7, 4.6, 4.92], "O52": [1.87, 9.4, 4.59], "O53": [8.68, -0.92, 2.73], "O54": [9.24, 0.3, 5.04], "O55": [3.96, 10.86, 9.26], "O56": [8.37, 9.97, 6.85], "O57": [7.15, 3.35, 8.67], "O58": [1.87, 4.65, 10.01], "O59": [8.77, 3.84, 6.32], "O60": [4.25, 4.74, 10.25], "O61": [3.09, 6.34, 2.96], "O62": [3.14, 2.28, 10.4], "O63": [1.42, 4.31, 6.62], "O64": [11.24, 6.02, 8.92], "O65": [4.22, 10.16, 0.75], "O67": [10.77, 5.8, 11.47], "O68": [11.17, 9.45, 3.8], "O69": [12.38, 10.33, 9.47], "O70": [4.86, 2.06, 6.09], "O72": [11.13, 10.81, 7.13], "O73": [7.05, 5.5, 10.86], "O74": [1.63, 4.29, 3.39], "O75": [9.49, 3.99, 9.72], "O77": [3.47, -0.1, 5.43], "O78": [6.43, 10.84, 5.09], "O79": [10.58, 9.49, 0.38], "O80": [6.68, 3.3, 4.57], "O81": [5.71, 7.96, 0.59], "O82": [5.12, 3.72, 2.48], "O83": [5.76, 9.12, 9.7], "O84": [4.59, 1.38, 3.62], "O87": [1.75, 6.64, 5.19], "O88": [11.41, 3.96, 1.04], "O89": [7.0, 5.49, 6.87], "Si91": [7.14, 11.0, 6.54], "Si92": [3.03, 3.81, 10.79], "Si93": [2.0, 5.38, 2.25], "Si94": [9.29, -0.34, 1.36], "Si95": [1.06, 9.7, 3.19], "Si97": [5.03, 9.91, 8.49], "Si99": [9.64, 9.97, 3.93], "Si100": [4.68, 8.94, -0.15], "Si101": [7.1, 7.12, 0.45], "Si102": [11.49, 9.7, 8.23], "Si105": [3.16, 6.1, 4.57], "Si106": [4.77, 0.73, 5.07]}}, {"charge": "0", "unpaired_electrons": 1, "carriers": "on or beside the defect", "lowest_of_the_charges_tried_at_fermi_levels": "above 1.66 eV and below 3.04 eV", "formation_energy_in_r2scan_ev": 3.47, "bonds_of_the_added_V": "O at 1.72, O at 1.79, O at 1.92, O at 2.00, O at 2.15 Å", "atoms_with_most_spin": [{"atom": "V108", "spin": 0.97}], "unpaired_electrons_tried_in_either_method": [1], "starts": {"HSE06": 1, "r²SCAN": 12}, "largest_force_ev_per_angstrom": 0.014, "relaxed_positions_of_atoms_that_moved_over_0.15_angstrom": {"Hf2": [0.41, 6.06, 6.73], "Hf3": [2.55, 8.47, 6.27], "Hf4": [2.93, 6.46, 9.47], "Hf5": [1.12, 9.41, -0.19], "Hf6": [3.5, 2.93, 3.25], "Hf9": [3.5, 0.94, 0.31], "Hf10": [0.33, 3.43, 4.82], "Hf11": [5.45, 6.98, 6.79], "Hf12": [10.51, 7.58, 10.31], "Hf13": [1.67, 0.61, 9.07], "Hf14": [11.37, 4.26, 10.11], "Hf15": [1.57, 0.47, 5.69], "Hf16": [6.01, 4.94, 9.22], "Hf17": [9.61, 1.29, 6.76], "O18": [1.17, 11.34, 3.21], "O19": [2.25, 2.34, 4.91], "O20": [1.53, 9.18, 1.72], "O22": [10.44, 0.79, 1.59], "O24": [3.17, 8.32, -0.6], "O25": [12.02, 2.46, 9.73], "O26": [6.85, 8.13, 6.25], "O27": [2.52, 6.73, 7.61], "O28": [1.16, 7.38, 10.08], "O29": [8.89, 8.76, 4.65], "O30": [7.44, 1.42, 6.78], "O31": [5.02, 6.62, 8.7], "O32": [0.68, 6.02, 1.66], "O33": [4.13, 7.19, 5.27], "O34": [7.58, 6.81, 1.95], "O35": [8.64, 7.56, 10.9], "O36": [-0.48, 2.68, 3.21], "O37": [8.06, 5.93, 4.52], "O40": [11.39, 2.16, 6.23], "O41": [6.07, 10.85, 7.71], "O43": [4.78, 4.01, 7.6], "O44": [1.76, -0.75, 7.34], "O45": [10.27, 8.91, 8.88], "O47": [0.6, 8.16, 6.93], "O48": [7.71, 4.31, 2.44], "O49": [1.73, 0.09, 11.26], "O50": [9.89, 5.66, 2.74], "O51": [3.7, 4.59, 4.94], "O52": [1.86, 9.4, 4.57], "O53": [8.67, -0.88, 2.73], "O54": [9.25, 0.33, 5.04], "O55": [3.95, 10.87, 9.23], "O56": [8.4, 9.97, 6.85], "O57": [7.12, 3.31, 8.71], "O58": [1.88, 4.65, 9.96], "O59": [8.74, 3.76, 6.43], "O60": [4.27, 4.79, 10.22], "O61": [3.09, 6.31, 2.94], "O62": [3.18, 2.3, 10.37], "O63": [1.41, 4.31, 6.61], "O64": [11.22, 6.03, 8.89], "O65": [4.22, 10.17, 0.71], "O67": [10.79, 5.82, 11.46], "O69": [12.37, 10.32, 9.46], "O70": [4.83, 2.03, 6.05], "O72": [11.13, 10.87, 7.13], "O74": [1.67, 4.25, 3.35], "O75": [9.49, 3.98, 9.71], "O77": [3.45, -0.13, 5.43], "O78": [6.42, 10.81, 5.08], "O79": [10.58, 9.49, 0.38], "O80": [6.68, 3.25, 4.58], "O81": [5.69, 7.95, 0.56], "O82": [5.13, 3.7, 2.5], "O83": [5.74, 9.1, 9.66], "O84": [4.57, 1.31, 3.59], "O87": [1.74, 6.63, 5.16], "O88": [11.38, 3.97, 1.04], "O89": [6.82, 5.43, 6.98], "Si91": [7.15, 10.96, 6.52], "Si92": [3.07, 3.83, 10.74], "Si93": [2.01, 5.36, 2.22], "Si94": [9.29, -0.34, 1.36], "Si95": [1.06, 9.7, 3.16], "Si96": [10.96, 5.47, 1.59], "Si97": [5.02, 9.9, 8.46], "Si98": [8.42, 8.47, 6.16], "Si99": [9.64, 10.0, 3.93], "Si100": [4.67, 8.93, -0.19], "Si101": [7.09, 7.1, 0.42], "Si102": [11.47, 9.72, 8.19], "Si105": [3.15, 6.08, 4.56], "Si106": [4.76, 0.69, 5.05], "Si107": [8.28, 5.72, 2.92]}}, {"charge": "−1", "unpaired_electrons": 2, "carriers": "on or beside the defect", "lowest_of_the_charges_tried_at_fermi_levels": "above 3.04 eV and below 4.90 eV", "formation_energy_in_r2scan_ev": 5.99, "correction_included_in_hse06_ev": 0.28, "bonds_of_the_added_V": "O at 1.86, O at 1.93, O at 2.00, O at 2.01, O at 2.26 Å", "atoms_with_most_spin": [{"atom": "V108", "spin": 1.86}], "unpaired_electrons_tried_in_either_method": [0, 2], "starts": {"HSE06": 1, "r²SCAN": 22}, "largest_force_ev_per_angstrom": 0.018, "relaxed_positions_of_atoms_that_moved_over_0.15_angstrom": {"Hf2": [0.38, 6.11, 6.7], "Hf3": [2.56, 8.5, 6.27], "Hf5": [1.09, 9.43, -0.19], "Hf6": [3.51, 2.89, 3.29], "Hf9": [3.51, 0.95, 0.32], "Hf11": [5.49, 6.97, 6.79], "Hf12": [10.51, 7.62, 10.26], "Hf15": [1.51, 0.48, 5.75], "Hf16": [6.0, 4.93, 9.17], "O18": [1.16, 11.37, 3.2], "O20": [1.51, 9.2, 1.73], "O21": [9.37, 7.23, 6.76], "O22": [10.45, 0.81, 1.58], "O24": [3.16, 8.32, -0.59], "O25": [12.02, 2.49, 9.76], "O26": [6.92, 8.09, 6.3], "O27": [2.49, 6.78, 7.61], "O28": [1.15, 7.41, 10.08], "O29": [8.88, 8.8, 4.65], "O30": [7.39, 1.38, 6.8], "O31": [4.99, 6.63, 8.68], "O32": [0.67, 6.03, 1.71], "O33": [4.15, 7.19, 5.27], "O34": [7.58, 6.82, 1.91], "O35": [8.63, 7.58, 10.86], "O36": [-0.46, 2.71, 3.2], "O37": [7.98, 5.94, 4.5], "O39": [4.39, 8.82, 7.39], "O41": [6.08, 10.83, 7.75], "O43": [4.76, 3.98, 7.63], "O44": [1.79, -0.75, 7.39], "O45": [10.3, 9.0, 8.87], "O47": [0.59, 8.22, 6.9], "O48": [7.69, 4.32, 2.42], "O49": [1.74, 0.11, 11.28], "O50": [9.86, 5.68, 2.74], "O51": [3.71, 4.6, 4.95], "O52": [1.83, 9.42, 4.58], "O53": [8.66, -0.83, 2.75], "O55": [3.95, 10.87, 9.24], "O56": [8.42, 9.95, 6.87], "O57": [7.1, 3.27, 8.75], "O58": [1.88, 4.66, 9.92], "O60": [4.27, 4.81, 10.2], "O61": [3.1, 6.31, 2.94], "O62": [3.18, 2.31, 10.37], "O63": [1.44, 4.35, 6.62], "O64": [11.2, 6.06, 8.89], "O65": [4.23, 10.18, 0.72], "O67": [10.8, 5.87, 11.46], "O69": [12.36, 10.37, 9.47], "O70": [4.82, 2.02, 6.06], "O72": [11.2, 11.01, 7.11], "O74": [1.71, 4.23, 3.34], "O75": [9.49, 3.99, 9.7], "O77": [3.4, -0.14, 5.47], "O78": [6.38, 10.76, 5.12], "O79": [10.56, 9.5, 0.39], "O80": [6.65, 3.25, 4.57], "O81": [5.69, 7.95, 0.56], "O82": [5.11, 3.67, 2.48], "O83": [5.73, 9.09, 9.68], "O84": [4.56, 1.25, 3.61], "O85": [2.48, 1.92, 1.84], "O87": [1.75, 6.65, 5.15], "O88": [11.36, 4.0, 1.03], "O89": [6.8, 5.4, 7.07], "Si91": [7.15, 10.92, 6.55], "Si92": [3.07, 3.85, 10.71], "Si93": [2.02, 5.35, 2.22], "Si94": [9.29, -0.32, 1.37], "Si95": [1.05, 9.73, 3.17], "Si96": [10.94, 5.5, 1.59], "Si97": [5.01, 9.89, 8.47], "Si98": [8.49, 8.46, 6.17], "Si100": [4.66, 8.93, -0.17], "Si101": [7.09, 7.11, 0.39], "Si102": [11.48, 9.81, 8.15], "Si105": [3.16, 6.09, 4.57], "Si106": [4.73, 0.66, 5.09], "Si107": [8.24, 5.74, 2.92]}}, {"charge": "−2", "unpaired_electrons": 3, "carriers": "on or beside the defect", "lowest_of_the_charges_tried_at_fermi_levels": "above 4.90 eV", "formation_energy_in_r2scan_ev": 10.13, "correction_included_in_hse06_ev": 0.91, "bonds_of_the_added_V": "O at 2.04, O at 2.05, O at 2.06, O at 2.24, O at 2.27 Å", "atoms_with_most_spin": [{"atom": "V108", "spin": 2.7}], "unpaired_electrons_tried_in_either_method": [1, 3], "starts": {"HSE06": 1, "r²SCAN": 20}, "largest_force_ev_per_angstrom": 0.037, "relaxed_positions_of_atoms_that_moved_over_0.15_angstrom": {"Hf2": [0.26, 6.16, 6.64], "Hf3": [2.61, 8.49, 6.29], "Hf5": [1.08, 9.41, -0.17], "Hf6": [3.51, 2.81, 3.36], "Hf9": [3.53, 0.94, 0.35], "Hf10": [0.36, 3.44, 4.82], "Hf11": [5.58, 6.98, 6.78], "Hf12": [10.5, 7.61, 10.22], "Hf14": [11.36, 4.29, 10.13], "Hf16": [5.98, 4.88, 9.14], "O18": [1.13, 11.34, 3.19], "O20": [1.52, 9.17, 1.74], "O21": [9.7, 7.38, 6.67], "O23": [2.65, 4.51, 1.02], "O24": [3.15, 8.32, -0.58], "O25": [12.03, 2.48, 9.83], "O26": [7.12, 8.04, 6.52], "O28": [1.15, 7.4, 10.08], "O29": [8.81, 8.84, 4.61], "O30": [7.34, 1.32, 6.77], "O31": [5.0, 6.6, 8.65], "O32": [0.63, 5.99, 1.78], "O33": [4.2, 7.15, 5.28], "O34": [7.6, 6.84, 1.84], "O35": [8.61, 7.56, 10.77], "O36": [-0.47, 2.69, 3.19], "O37": [7.85, 6.09, 4.48], "O39": [4.46, 8.82, 7.37], "O41": [6.17, 10.78, 7.82], "O43": [4.72, 3.9, 7.67], "O44": [1.83, -0.79, 7.47], "O45": [10.34, 9.05, 8.88], "O47": [0.63, 8.24, 6.92], "O48": [7.6, 4.38, 2.42], "O49": [1.79, 0.07, 11.31], "O50": [9.79, 5.66, 2.74], "O51": [3.7, 4.56, 4.97], "O52": [1.77, 9.4, 4.61], "O53": [8.64, -0.81, 2.72], "O54": [9.27, 0.39, 5.01], "O55": [4.0, 10.86, 9.26], "O56": [8.52, 10.0, 6.83], "O57": [7.1, 3.22, 8.74], "O58": [1.88, 4.64, 9.88], "O60": [4.26, 4.81, 10.22], "O61": [3.09, 6.27, 2.97], "O62": [3.18, 2.29, 10.39], "O63": [1.41, 4.35, 6.62], "O64": [11.19, 6.07, 8.87], "O65": [4.27, 10.16, 0.74], "O66": [9.16, 1.53, 8.7], "O67": [10.8, 5.88, 11.46], "O69": [12.37, 10.39, 9.52], "O70": [4.78, 1.97, 6.06], "O72": [11.33, 11.04, 7.09], "O74": [1.73, 4.17, 3.34], "O75": [9.51, 3.95, 9.63], "O76": [5.48, 1.27, 0.23], "O77": [3.34, -0.21, 5.53], "O79": [10.55, 9.47, 0.39], "O80": [6.59, 3.22, 4.55], "O81": [5.68, 7.9, 0.54], "O82": [5.06, 3.6, 2.47], "O84": [4.53, 1.14, 3.64], "O86": [8.03, 0.17, 0.46], "O87": [1.77, 6.64, 5.18], "O88": [11.32, 4.01, 1.02], "O89": [6.75, 5.33, 7.09], "Si91": [7.16, 10.85, 6.56], "Si92": [3.06, 3.84, 10.7], "Si93": [2.0, 5.31, 2.24], "Si94": [9.3, -0.33, 1.33], "Si95": [1.03, 9.71, 3.18], "Si96": [10.89, 5.5, 1.61], "Si97": [5.05, 9.87, 8.49], "Si98": [8.64, 8.48, 6.17], "Si99": [9.62, 10.06, 3.92], "Si100": [4.66, 8.9, -0.16], "Si101": [7.09, 7.08, 0.33], "Si102": [11.55, 9.84, 8.16], "Si105": [3.17, 6.06, 4.59], "Si106": [4.67, 0.59, 5.14], "Si107": [8.17, 5.79, 2.96]}}]}